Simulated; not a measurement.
{"formula": "PdGe", "space_group": "Pnma", "property": "an error bar on a formation energy", "method": {"name": "BEEF-vdW's ensemble, starting from the crystal as relaxed in r²SCAN", "program": "VASP 6.6.1", "settings": {"compare": "elements"}, "run_in": "BEEF-vdW", "as_run": ["Energies in BEEF-vdW, by VASP. Each spread is one standard deviation over its ensemble of functionals, with the structures and densities held.", "The crystal was relaxed again in BEEF-vdW, without spin, as its ground state had no moments, and its volume grew by 5.2%."], "by_quantity": ["formation energy: BEEF-vdW, with its ensemble's spread"], "in_general": "The crystal, its elements and competing phases are relaxed in BEEF-vdW, which has an ensemble of variants (Wellendorff et al., 2012). All variants are GGAs with the same dispersion, so their spread misses shared errors. Of our 124 nonmagnetic compounds, 65% had a measured enthalpy within one spread. BEEF-vdW's formation enthalpies averaged 0.18 eV per atom too shallow for insulators, 0.12 for carbides, nitrides and borides, and about right for intermetallics. VASP gives the energies, their parts, forces and stresses, and ASE makes the ensemble's members from the parts. Our own scripts step the structures to their minima, take differences between phases, and work out the members' spread and shares."}, "notes": ["Energies in BEEF-vdW, by VASP. Each spread is one standard deviation over its ensemble of functionals, with the structures and densities held.", "It wasn't set against any competing phase."], "structure": {"cell": {"a": 5.764, "b": 3.572, "c": 6.27}, "sites": [["Pd", "4c", 0.0032, 0.25, 0.191], ["Ge", "4c", 0.1853, 0.25, 0.5786]], "relaxed_in": "r²SCAN", "starting_structure": "a measured one from the Crystallography Open Database"}, "values": {"formation_energy_in_BEEF-vdW_in_eV_per_atom": -0.39, "spread_of_the_formation_energy_over_BEEF-vdW's_ensemble_in_eV_per_atom": 0.123}, "notes_on_the_results": {"notes": ["The crystal was relaxed again in BEEF-vdW, without spin, as its ground state had no moments, and its volume grew by 5.2%.", "Formation energy: −0.390 eV per atom, with a spread of 0.123, from fcc Pd (space group Fm-3m, ferromagnetic in BEEF-vdW, unlike the real metal) and Ge (space group Fd-3m)."], "on_the_method": {"uncertainty_of_the_calculation": {"formation energy": "0.12 eV per atom"}}}, "run_times": {"this_calculation": ["VASP, BEEF-vdW single point, 2 runs (8 atoms): 21 s (54 k-points, light settings) and 3.0 min (320 k-points) on 16 vCPUs (Intel Xeon).", "The learned potential PET-OMat, finite-difference Hessian to precondition DFT's relaxation (8 atoms): 12 s on 4 vCPUs (Intel Xeon).", "VASP, BEEF-vdW relaxation (8 atoms, 160 k-points, 4 steps): 4.0 min on 16 vCPUs (AMD EPYC).", "VASP, BEEF-vdW single point with its error ensemble, 3 runs: from 20 s (2 atoms, 13×13×13 k-mesh) to 1.7 min (8 atoms, 320 k-points) on 16 vCPUs, summing to 2.8 min.", "Together these used 2.7 vCPU-hours."]}}